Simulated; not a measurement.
{"formula": "Sc6Au5Ga", "space_group": "Cmmm", "property": "orbital make-up of the electronic states", "method": {"name": "r²SCAN, with Löwdin's projections of the states", "program": "our DFT code", "known_error": "In our tests on 61 crystals, our DFT code and VASP agreed within 0.05 eV on a centre and 1 point on a share nine times in ten, but another choice of orbitals often changes a share by 10 to 60% of itself, and typically moves a centre by 0.1 eV, or by 0.3 for an early metal's d and 0.7 for a metal's p."}, "notes": ["Our DFT code projects the states on free atoms' orbitals, made orthogonal by Löwdin's method, and our own script averages over energy, so counts and shares are approximate.", "A shell's centre is the mean energy of the middle 80% of its filled states, over all its element's atoms, and its marks are the means around their 10% and 90% points. Its count includes its share of the bonds, so a formally empty shell has one too.", "Energies are from the Fermi level, and states are counted down to −12 eV, or −17 for Sc 3d, Ga 4s and Ga 4p. A shell may have gaps between its marks, so its centre is a mean and needn't be a level. Weight in a distant band can pull a mark far out, and the centre too.", "Densities of states are of both spins, and are converged to about 5%, except beside narrow peaks and in dips. Those at the Fermi level are averaged over about 0.1 eV, so beside a steep edge they take in its tail.", "The rest of the states lies in shells that aren't named, such as most elements' outer s, or in no orbital, as between the atoms. Most metals' empty p shells aren't projected on, so their neighbours' counts and shares take in part of that weight.", "The d shell of Sc is wide enough to take in part of the neighbours' states, so its weight in the filled states and at the Fermi level can be too high.", "These states are calculated without spin–orbit coupling, which would split Au 5d."], "structure": {"cell": {"a": 4.75, "b": 14.376, "c": 6.792}, "sites": [["Sc", "4k", 0, 0, 0.2431], ["Sc", "8n", 0, 0.3327, 0.2529], ["Au", "2b", 0.5, 0, 0], ["Au", "4i", 0, 0.1725, 0], ["Au", "4j", 0, 0.1527, 0.5], ["Ga", "2c", 0.5, 0, 0.5]], "relaxed_in": "r²SCAN", "starting_structure": "a calculated one from the Alexandria database"}, "values": {"filled_shells": {"Sc 3d": {"electrons_per_atom": 1.9, "centre_eV": -2.4, "lower_mark_eV": -5.8, "upper_mark_eV": -0.3}, "Au 5d": {"electrons_per_atom": 9.6, "centre_eV": -5.27, "lower_mark_eV": -6.0, "upper_mark_eV": -4.2}, "Ga 4s": {"electrons_per_atom": 1.3, "centre_eV": -6.53, "lower_mark_eV": -8.3, "upper_mark_eV": -3.1}, "Ga 4p": {"electrons_per_atom": 2.9, "centre_eV": -2.5, "lower_mark_eV": -5.9, "upper_mark_eV": -0.6}}, "states_at_the_fermi_level_per_eV_per_atom": 0.56, "mean_states_per_eV_per_atom_in_ranges_from_the_fermi_level": {"−1.5 to 0 eV": 0.55, "−0.3 to 0 eV": 0.54, "0 to 0.3 eV": 0.62, "0 to 1.5 eV": 1.1}, "shares_at_the_fermi_level_percent": {"Sc 3d": 66, "Au 5d": 7, "Ga 4p": 5, "the rest": 22}, "states_at_the_fermi_level_per_eV_per_atom_of_its_element": {"Sc 3d": 0.74, "Au 5d": 0.088, "Ga 4s": 0.026, "Ga 4p": 0.33}}, "ground_state": {"method": "r²SCAN", "program": "our DFT code", "energy_above_hull_meV_per_atom": 4, "magnetic_order": "none"}, "notes_on_the_results": {"notes": ["Within 1.5 eV of the Fermi level the density of states, per eV and atom and averaged over about 0.1 eV, is highest (1.52) at +1.15 eV. Within 1.5 eV of the Fermi level it is lowest (0.44) at the lower end of that range."]}, "run_times": {"this_property": ["Our DFT code, r²SCAN single point with density of states (12 atoms, 384 k-points, 2,250-point k-mesh for the density of states): 56 s on 16 vCPUs (AMD EPYC)."]}}